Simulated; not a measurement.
{"formula": "AgCu4(AsO4)3", "space_group": "C2/c", "property": "relaxed structure and formation energy", "method": {"name": "r²SCAN", "program": "dft", "known_error": "On oxides and halides in our tests, it missed measured formation enthalpies by 0.07 eV per atom and volumes by 1% on average. Its competing phases and elements may have used any of our builds. Put on one zero, their energies agreed within 0.13 meV per atom in nine of ten, but about one magnetic run in fifty ended in another state."}, "notes": ["A learned potential took the relaxation's first steps, and DFT finished it. No distortion of lower symmetry was looked for, except any that an order of spins or orbitals brings, so the crystal may be unstable against one.", "The hull is built from a list of measured and predicted phases of these elements, in the same method. Most of those were relaxed by a learned potential and then loosely by DFT, which in a few left the potential's cell as it was.", "In our tests the cohesive energies of 22 transition metals missed by 0.4 eV per atom on average, and a compound carries its elements' errors in proportion.", "A label such as Cu1 counts that element's sites, in the structure's order.", "The formation energy is relative to fcc Ag, fcc Cu, black As (not its usual form) and O₂ molecules.", "Our list of phases has no other structure of this formula, so none was compared.", "r²SCAN binds monovalent Cu in oxides too weakly against divalent Cu and the metal, by about 0.1 eV for each Cu atom in our test against measurement. So it makes Cu₂O unstable against CuO and Cu, though the real one is stable.", "Its gap is called direct or indirect in the zone of the magnetic cell, which is twice as large as the crystal's primitive cell and folds its bands.", "r²SCAN can choose the wrong magnetic order, or give one to a crystal that really has none."], "caution": "Some of these results are doubtful; see the notes after them.", "structure": {"cell": {"a": 12.092, "b": 12.411, "c": 7.36, "beta": 118.47}, "sites": [["Ag", "4e", 0, 0.0111, 0.25], ["Cu", "4e", 0, 0.4949, 0.25], ["Cu", "4e", 0, 0.7351, 0.25], ["Cu", "8f", 0.221, 0.1569, 0.6391], ["As", "4e", 0, 0.2756, 0.25], ["As", "8f", 0.2276, 0.1188, 0.1198], ["O", "8f", 0.0446, 0.202, 0.4649], ["O", "8f", 0.1034, 0.3767, 0.2596], ["O", "8f", 0.1171, 0.3886, 0.8249], ["O", "8f", 0.145, 0.1682, 0.8769], ["O", "8f", 0.1692, 0.005, 0.6185], ["O", "8f", 0.2218, 0.1936, 0.3064]], "relaxed_in": "r²SCAN", "before_relaxation": {"source": "a measured one from the Crystallography Open Database", "space_group": "C2/c", "cell": {"a": 12.127, "b": 12.49, "c": 7.278, "beta": 117.94}, "sites": [["Ag", "4e", 0, 0.0115, 0.25], ["Cu", "4e", 0, 0.4961, 0.25], ["Cu", "4e", 0, 0.7351, 0.25], ["Cu", "8f", 0.2207, 0.1567, 0.6388], ["As", "4e", 0, 0.2778, 0.25], ["As", "8f", 0.2286, 0.1179, 0.1221], ["O", "8f", 0.0444, 0.2043, 0.4654], ["O", "8f", 0.1037, 0.3769, 0.258], ["O", "8f", 0.1179, 0.3888, 0.8221], ["O", "8f", 0.1468, 0.1689, 0.8807], ["O", "8f", 0.1708, 0.0044, 0.6203], ["O", "8f", 0.2209, 0.193, 0.3077]]}}, "values": {"formation_energy_eV_per_atom": -1.038, "energy_above_hull_meV_per_atom": 0, "cohesive_energy_eV_per_atom": 4.09, "band_gap_eV": 1.15, "gap_is_direct": false, "least_direct_gap_eV": 1.17, "density_g_per_cm3": 5.33, "volume_Å3_per_atom": 12.14, "magnetic_order": "antiferromagnetic", "kind_of_order_is_decided_in_this_method": true, "net_moment_μB_per_formula_unit": 0.0, "dimensions_of_bonding": 3, "is_polar": false, "nearest_neighbours_Å": {"As–O": 1.68, "Cu–O": 1.91, "Ag–O": 2.5}, "neighbours": {"Ag": "8 O at 2.50 to 2.75 Å", "Cu1": "4 O at 1.91 Å [CuO₄ square, angles 79 to 101°]", "Cu2": "6 O (2 at 1.96, 2 at 1.98 and 2 at 2.53 Å)", "Cu3": "6 O (4 at 1.93 to 1.97 and 2 at 2.34 to 2.50 Å)", "As1 and As2": "4 O at 1.68 to 1.75 Å [AsO₄ tetrahedron, angles 88 to 117°]", "O1 and O4": "1 As at 1.68 to 1.69 Å, 2 Cu (1 at 1.96 to 1.97 and 1 at 2.34 to 2.53 Å) and 1 Ag at 2.71 to 2.75 Å", "O2 and O3": "1 As at 1.72 to 1.75 Å and 2 Cu at 1.91 to 1.98 Å", "O5": "1 As at 1.69 Å, 1 Cu at 1.97 Å (As–O–Cu 139°) and 2 Ag at 2.50 and 2.66 Å", "O6": "1 As at 1.69 Å and 2 Cu at 1.95 and 2.50 Å"}, "shortest_distances_of_other_pairs_Å": {"Cu–Cu": 2.98, "Ag–Cu": 3.36, "Ag–Ag": 3.69}, "lowest_mixture_of_other_formulas": [{"formula": "Cu3(AsO4)2", "space_group": "P-1", "share_of_atoms": 0.867, "formation_energy_eV_per_atom": -1.077, "structure_is_from": "the Materials Project"}, {"formula": "Ag3AsO4", "space_group": "C2/c", "share_of_atoms": 0.133, "formation_energy_eV_per_atom": -0.757, "structure_is_by_analogy": true}], "energy_above_that_mixture_meV_per_atom": -3}, "measured": ["Measured at an unlisted temperature: a = 12.127 Å, b = 12.490 Å, c = 7.278 Å and β = 117.94° (Riffel et al., Zeitschrift für anorganische und allgemeine Chemie, 1985; COD 1509204). The relaxed volume is 0.3% smaller. In the measured cell, the relaxed fractional coordinates put every atom within 0.03 Å of its measured place.", "Measured: volume 12.17 Å³/atom (diffraction)."], "notes_on_the_results": {"notes": ["Through its 8 O, Ag shares edges with 2 Ag, 5 Cu and 3 As, and corners with 2 Cu and 2 As. Through its 4 O, Cu1 shares edges with 1 Cu and 1 As, and corners with 2 Cu (Cu–O–Cu 140°) and 2 As. Through its 6 O, Cu2 shares edges with 1 Ag and 3 Cu, and corners with 2 Ag and 6 As. Through its 6 O, Cu3 shares edges with 2 Ag and 2 Cu, and corners with 1 Cu (Cu–O–Cu 140°) and 6 As. Through its 4 O, As1 shares edges with 1 Ag and 1 Cu, and corners with 6 Cu. Through its 4 O, As2 shares an edge with 1 Ag, and corners with 1 Ag and 7 Cu.", "The relaxed crystal is itself among the listed phases, one from the Materials Project, and the Materials Project or the COD lists a sample in its space group.", "Without a U, the gap in r²SCAN of a compound with moments on an open d shell can be several times too narrow."]}, "run_times": {"relaxation_and_ground_state": ["The learned potential PET-MAD, first guess at the structure, which DFT may not use (40 atoms): 18 s on 4 vCPUs (AMD EPYC).", "r²SCAN single point, 68 runs: from 12 s (40 atoms, 45 k-points, light settings) to 1.8 min (40 atoms, 45 k-points, spin-polarised, light settings) on 16 vCPUs, summing to 52 min.", "r²SCAN relaxation, 3 runs (spin-polarised, 6 steps): from 39 s (40 atoms, 24 k-points) to 56 s (40 atoms, 36 k-points) on 16 vCPUs (AMD EPYC), summing to 2.3 min.", "r²SCAN single point with band energies, 2 runs (80 atoms, 40 k-points, spin-polarised): 2.5 min (bands at 42 k-points) and 3.6 min (bands at 55 k-points) on 16 vCPUs (AMD EPYC).", "Together these used 16 vCPU-hours."]}}